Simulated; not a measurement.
{"formula": "Y2MgSe4", "space_group": "Fd-3m", "property": "point defect", "of": {"defect": "Ca on Y's site"}, "method": {"name": "HSE06 supercell at one k-point, with the atoms held where r²SCAN+rVV10 left them after a search in PBEsol, and corrected for its size", "program": "VASP 6.6.1, with our DFT code for the band gap and the permittivities, and pydefect 0.10.1 for the correction", "known_error": "Only two deep acceptors' levels were checked, which were 0.06 and 0.13 eV deeper than measured; it binds localised holes less deeply than our study in r²SCAN, by up to 2 eV in the widest gaps."}, "notes": ["Charges from +1 to −1 were calculated, in a supercell of 56 atoms whose images lie 11.6 Å apart. There, at one mean-value k-point, away from Γ, VASP relaxed seven defect structures with PBEsol, and then, with r²SCAN+rVV10, the best at each charge that the defect held. A relaxation stops, often at its first step in the second functional, once it is predicted to gain under 4 meV more in the first or 8 meV in the second, and that gain is counted. One that runs out of steps may have up to 50 meV left. The size correction (after Kumagai and Oba) uses a static permittivity of 12.1.", "Only the nearest neighbours are listed, so longer bonds may be left out.", "The remaining notes are on the crystal's structure and ground state.", "The gap in r²SCAN+rVV10 is typically 20 to 30% too narrow, by our tests."], "caution": "Some of these results are doubtful; see the notes after them.", "structure": {"origin_choice": 2, "cell": {"a": 11.588}, "sites": [["Y", "16c", 0, 0, 0], ["Mg", "8b", 0.375, 0.375, 0.375], ["Se", "32e", 0.2459, 0.2459, 0.2459]], "relaxed_in": "r²SCAN+rVV10", "starting_structure": "a calculated one from the Materials Project"}, "values": {"host_band_gap_eV": 2.17, "stable_charges": [0, -1], "further_charges_may_be_stable": true, "transition_levels": [{"charges": "0/-1", "above_valence_band_eV": null, "below_conduction_band_eV": null}]}, "ground_state": {"method": "r²SCAN+rVV10", "program": "our DFT code", "energy_above_hull_meV_per_atom": 7, "magnetic_order": "none"}, "notes_on_the_results": {"notes": ["VASP then ran HSE06 on two of the defect's structures and on the perfect cell, with the atoms held. Those are the states that were stable in r²SCAN or might become so, and the hybrid hasn't tested any other charge. The valence-band top is the perfect cell's highest level, moved by r²SCAN's step from its k-point to the true top, and the gap of 2.2 eV is HSE06's by our DFT code.", "As the Fermi level rises through the gap, the defect's charge goes from 0 to −1. (0/−1) isn't settled: at a charge of 0, the study in r²SCAN, with self-interaction taken out, traps its hole, and the hybrid binds it less than that study does, and by under 0.6 eV if at all, on a structure from that study. It isn't known whether the defect can turn positive.", "Counting from the valence-band top, the study from r²SCAN+rVV10's energies, in the same gap, has (0/−1) at 0.31 eV. That study's energy at a charge of 0 isn't plain r²SCAN's, whose self-interaction tends to spread a carrier. The trapped hole's energy is taken from its orbital, as calculated in the same structure without that carrier.", "At a charge of −1, it has 6 Se at 2.92 Å, where Y had 6 Se at 2.85 Å.", "With self-interaction taken out, the study in r²SCAN traps a hole 0.31 eV from the valence-band top, at a charge of 0. Methods can differ by half an eV or more on such a carrier, even on one structure.", "These further numbers aren't settled. A state at a charge of 0 isn't counted, since a carrier is bound less than in r²SCAN with its self-interaction taken out. If it is counted, then by HSE06's own states, at 0 and −1, (0/−1) lies 0.07 eV above the valence-band top. The energy of so spread a hole depends on the cell. At its one k-point, the perfect crystal's highest filled level lies 0.10 eV below the valence-band top, and the hole gains up to 0.08 eV by exchange with itself.", "No starting structure put a second hole into the first one's distortion, so a state with two may lie lower than any here, which would deepen its level or add one."]}, "run_times": {"this_property": ["Our DFT code, r²SCAN single point, 2 runs (14 atoms): 11 s (3×3×3 k-mesh) and 12 s (5×5×5 k-mesh) on 4 vCPUs (AMD EPYC).", "Our DFT code, r²SCAN single point with band energies, 3 runs (14 atoms): from 8 s (3×3×3 k-mesh, bands at 2 k-points) to 14 s (3×3×3 k-mesh, bands at 22 k-points) on 4 vCPUs (AMD EPYC), summing to 35 s.", "Our DFT code, HSE06 single point (14 atoms, 3×3×3 k-mesh): 29 s on 16 vCPUs (AMD EPYC).", "Our DFT code, r²SCAN DFPT Γ-point phonons, permittivity and Born charges with their ground state (14 atoms, 4×4×4 k-mesh, further k-points of its own for the field's response): 64 s on 16 vCPUs (AMD EPYC).", "pydefect, finite-size charge corrections, 11 runs: 2 to 3 s each on 4 vCPUs, summing to 25 s.", "Its runs, timed or not, include those on the perfect crystal, and the semilocal search for the defect's structures."]}}